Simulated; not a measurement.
{"formula": "TlSnF7", "space_group": "P2_1/c", "property": "Mössbauer parameters", "of": {"nucleus": "119Sn"}, "method": {"name": "r²SCAN", "program": "dft", "known_error": "In our tests its isomer shifts missed 27 measured ones by 0.12 mm/s on average, and its splittings were typically a quarter off, and too large for tin(II)."}, "notes": ["The parameters are for atoms at rest. Velocities are for the γ ray of 23.87 keV. The splitting has the sign of eQVzz, for the excited level's tabulated quadrupole moment Q of −132 mb (Stone, IAEA, INDC(NDS)-0833, 2021).", "The isomer shift is against CaSnO₃ or SnO₂, from the density at the nucleus by a straight line that is fitted to the measured shifts of 27 sites. How well it ranks similar crystals hasn't been tested.", "Spin–orbit coupling is left out, which can move the gradients at and beside Tl and Sn. In our tests it moved some heavy elements' by next to nothing, and Bi's in Bi₂Se₃ by over half.", "The remaining notes are on the crystal's structure and ground state.", "The gap of a halide in r²SCAN is typically 25 to 35% too narrow, by our tests."], "structure": {"cell": {"a": 8.75, "b": 5.446, "c": 11.926, "beta": 117.52}, "sites": [["Tl", "4e", 0.1855, 0.24, 0.2644], ["Sn", "4e", 0.271, 0.7391, 0.0428], ["F", "4e", 0.0183, 0.7441, 0.9505], ["F", "4e", 0.0394, 0.6051, 0.7297], ["F", "4e", 0.2646, 0.5463, 0.1819], ["F", "4e", 0.2642, 0.0755, 0.4574], ["F", "4e", 0.2827, 0.0315, 0.1436], ["F", "4e", 0.2922, 0.5618, 0.4137], ["F", "4e", 0.4764, 0.2071, 0.3666]], "relaxed_in": "r²SCAN", "starting_structure": "a calculated one from the Materials Project"}, "values": {"sites": {"Sn": {"isomer_shift_mm_per_s": -0.35, "quadrupole_splitting_mm_per_s": 0.12, "Vzz_1e21_V_per_m2": -1.48, "asymmetry": 0.11, "Vzz_axis": "at 19° to its shortest bond (to F)"}}}, "ground_state": {"method": "r²SCAN", "program": "dft", "energy_above_hull_meV_per_atom": 0, "magnetic_order": "none"}, "notes_on_the_results": {"notes": ["By Löwdin's projections, Sn's valence shell holds 0.70 s and 1.18 p electrons, of which the p orbital along the axis of Vzz holds 0.39 electrons, and the two across it 0.39 each on average. These counts move charge from anions to cations, so they compare only between sites with like neighbours, and to about 0.03 electron. In our tests an imbalance of under 0.2 electron followed the gradient poorly. In a few test crystals an s electron was worth about +3.6 mm/s of shift, and a p electron −0.4."]}, "run_times": {"this_property": ["r²SCAN single point with electric field gradients (36 atoms, 80 k-points): 19 s on 16 vCPUs (AMD EPYC).", "r²SCAN single point (36 atoms, 80 k-points): 26 s on 16 vCPUs (AMD EPYC).", "Together these used 12 vCPU-minutes."]}}